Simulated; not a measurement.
{"formula": "KMnTe2", "space_group": "I-4m2", "property": "orbital make-up of the electronic states", "method": {"name": "r²SCAN+rVV10, with Löwdin's projections of the states", "program": "our DFT code", "known_error": "In our tests on 61 crystals, our DFT code and VASP agreed within 0.05 eV on a centre and 1 point on a share nine times in ten, but another choice of orbitals often changes a share by 10 to 60% of itself, and typically moves a centre by 0.1 eV, or by 0.3 for an early metal's d and 0.7 for a metal's p."}, "notes": ["Our DFT code projects the states on free atoms' orbitals, made orthogonal by Löwdin's method, and our own script averages over energy, so counts and shares are approximate.", "A shell's centre is the mean energy of the middle 80% of its filled states, over all its element's atoms, and its marks are the means around their 10% and 90% points. Its count includes its share of the bonds, so a formally empty shell has one too.", "Energies are from the Fermi level, and states are counted down to −12 eV, or −17 for K 3p, Te 5s and Te 5p. A shell may have gaps between its marks, so its centre is a mean and needn't be a level. Weight in a distant band can pull a mark far out, and the centre too.", "Densities of states are of both spins, and are converged to about 5%, except beside narrow peaks and in dips. Those at the Fermi level are averaged over about 0.1 eV, so beside a steep edge they take in its tail.", "The empty d shell of K isn't projected on, though those of Ca, Sr and Ba are. So the other atoms' figures take in part of that weight, and can read up to about a fifth higher than they would beside one of those three.", "The rest of the states lies in shells that aren't named, such as most elements' outer s, or in no orbital, as between the atoms. Most metals' empty p shells aren't projected on, so their neighbours' counts and shares take in part of that weight.", "These states are calculated without spin–orbit coupling, which would split Te 5p.", "The remaining notes are on the crystal's structure and ground state.", "r²SCAN+rVV10 can give a metal moments that are too large, or that the real one lacks, and can choose the wrong order."], "caution": "The crystal's structure or ground state is in some doubt; see the notes after the results.", "values": {"filled_shells": {"K 3p": {"electrons_per_atom": 6.0, "centre_eV": -14.04, "lower_mark_eV": -14.1, "upper_mark_eV": -14.0}, "Mn 3d": {"electrons_per_atom": 5.4, "centre_eV": -3.19, "lower_mark_eV": -3.9, "upper_mark_eV": -1.3}, "Te 5s": {"electrons_per_atom": 1.8, "centre_eV": -10.54, "lower_mark_eV": -10.9, "upper_mark_eV": -9.3}, "Te 5p": {"electrons_per_atom": 4.9, "centre_eV": -1.95, "lower_mark_eV": -3.7, "upper_mark_eV": -0.5}}, "states_at_the_fermi_level_per_eV_per_atom": 0.37, "mean_states_per_eV_per_atom_in_ranges_from_the_fermi_level": {"−1.5 to 0 eV": 0.78, "−0.3 to 0 eV": 0.45, "0 to 0.3 eV": 0.31, "0 to 1.5 eV": 0.18}, "shares_at_the_fermi_level_percent": {"Te 5p": 82, "Mn 3d": 13, "Te 5s": 1, "the rest": 4}, "states_at_the_fermi_level_per_eV_per_atom_of_its_element": {"Mn 3d": 0.2, "Te 5s": 0.006, "Te 5p": 0.61}}, "structure": {"cell": {"a": 4.232, "c": 14.614}, "sites": [["K", "2a", 0, 0, 0], ["Mn", "2c", 0, 0.5, 0.25], ["Te", "4e", 0, 0, 0.359]], "relaxed_in": "r²SCAN+rVV10", "starting_structure": "a calculated one from the Materials Project"}, "ground_state": {"method": "r²SCAN+rVV10", "program": "our DFT code", "energy_above_hull_meV_per_atom": 125, "magnetic_order": "ferromagnetic"}, "notes_on_the_results": {"notes": ["Within 1.5 eV of the Fermi level the density of states, per eV and atom and averaged over about 0.1 eV, is highest (0.95) at −0.70 eV. Unaveraged, it is under 0.002, as in a gap or a very light band, from about +0.89 to +1.39 eV.", "The remaining notes are on the crystal's structure and ground state.", "The Mn ions lie on a symmetry axis and, by a rough count from the net moment, may have their d level partly filled, and no run started from a Jahn–Teller distortion that alternates from ion to ion. So r²SCAN+rVV10 could have missed a gap that needs such a distortion, or an order of the orbitals or charges."]}, "run_times": {"this_property": ["Our DFT code, r²SCAN+rVV10 single point with density of states (4 atoms, 9×9×9 k-mesh, 16×16×16 k-mesh for the density of states, spin-polarised): 41 s on 16 vCPUs (AMD EPYC)."]}}